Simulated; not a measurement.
{"formula": "GeS", "space_group": "Imm2", "property": "spin–orbit splittings at the band edges", "method": {"name": "r²SCAN with spin–orbit coupling", "program": "dft", "known_error": "In our tests on 11 semiconductors with no atom heavier than tellurium, r²SCAN's split-off energies were typically 5% under the measured ones (in Carrier and Wei, arXiv:cond-mat/0403409), while its gaps are usually too narrow, and its spin splittings have had only one test against measurement (Sakano et al., arXiv:1205.3005)."}, "notes": ["The bands, and so the gap, were made self-consistent with spin–orbit coupling, with no atom moved.", "Coordinates of k are in the reciprocal axes of the conventional cell."], "caution": "The crystal's structure or ground state is in some doubt; see the notes after the results.", "structure": {"cell": {"a": 3.564, "b": 12.023, "c": 4.46}, "sites": [["Ge", "4d", 0, 0.1433, 0], ["S", "4d", 0, 0.3379, 0.136]], "relaxed_in": "r²SCAN+rVV10", "starting_structure": "a calculated one from the Alexandria database"}, "values": {"r²SCAN_gap_without_the_coupling_eV": 0.5, "r²SCAN_gap_with_the_coupling_eV": 0.5, "valence_top_at": "Γ", "conduction_bottom_at": "zone-boundary point k = (0, 1, 0)", "valence_spin_splitting_meV": 0, "valence_spin_splitting_coefficient_α_eV_Å": "under 0.05", "conduction_spin_splitting_meV": 0, "conduction_spin_splitting_coefficient_α_eV_Å": "under 0.05"}, "measured": ["Measured on GeS (Pnma): band gap 1.65 eV.", "Measured on GeS (phase not stated): band gap 1.65 eV (indirect, bulk).", "Measured on GeS (orthorhombic): band gap 1.6 eV (indirect)."], "ground_state": {"method": "r²SCAN+rVV10", "program": "dft", "energy_above_hull_meV_per_atom": 80, "magnetic_order": "none"}, "notes_on_the_results": {"notes": ["Without the coupling, neither edge is a threefold level that lies clear of the other bands, so no split-off energy is given.", "Spins at the valence edge: the band's two branches lie within 1 meV of each other. Near Γ they have no splitting that is linear in k, or one with a coefficient under 0.05 eV Å. The fit gives about 0.027, which is too small to be resolved here.", "Spins at the conduction edge: the band's two branches lie within 1 meV of each other. Near the zone-boundary point k = (0, 1, 0) they have no splitting that is linear in k, or one with a coefficient under 0.05 eV Å. The fit gives about 0.049, which is too small to be resolved here.", "The remaining notes are on the crystal's structure and ground state.", "Another structure of this formula, a measured one (COD 2107064) in space group Pnma, lies 60 meV per atom below the crystal.", "In r²SCAN+rVV10, a gap as narrow as this crystal's is often half the real one, or less."]}, "run_times": {"this_property": ["r²SCAN single point, 2 runs (4 atoms): 6 s (120 k-points) and 9 s (405 k-points) on 4 vCPUs (AMD EPYC).", "r²SCAN single point with band energies, 3 runs (4 atoms, 240 k-points): from 7 s (bands at 11 k-points) to 17 s (bands at 221 k-points) on 4 vCPUs (AMD EPYC), summing to 32 s.", "r²SCAN+SOC single point with band energies (4 atoms, 200 k-points, with a search for the band edges over many further k-points): 12 s on 16 vCPUs (AMD EPYC).", "Together these used 6.3 vCPU-minutes."]}}